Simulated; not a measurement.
{"formula": "Ti5AgSn3", "space_group": "P6_3/mcm", "property": "orbital make-up of the electronic states", "method": {"name": "r²SCAN, with Löwdin's projections of the states", "program": "our DFT code", "known_error": "In our tests on 61 crystals, our DFT code and VASP agreed within 0.05 eV on a centre and 1 point on a share nine times in ten, but another choice of orbitals often changes a share by 10 to 60% of itself, and typically moves a centre by 0.1 eV, or by 0.3 for an early metal's d and 0.7 for a metal's p."}, "notes": ["Our DFT code projects the states on free atoms' orbitals, made orthogonal by Löwdin's method, and our own script averages over energy, so counts and shares are approximate.", "A shell's centre is the mean energy of the middle 80% of its filled states, over all its element's atoms, and its marks are the means around their 10% and 90% points. Its count includes its share of the bonds, so a formally empty shell has one too.", "Energies are from the Fermi level, and states are counted down to −12 eV, or −17 for Ti 3d, Sn 5s and Sn 5p. A shell may have gaps between its marks, so its centre is a mean and needn't be a level. Weight in a distant band can pull a mark far out, and the centre too.", "Densities of states are of both spins, and are converged to about 5%, except beside narrow peaks and in dips. Those at the Fermi level are averaged over about 0.1 eV, so beside a steep edge they take in its tail.", "The rest of the states lies in shells that aren't named, such as most elements' outer s, or in no orbital, as between the atoms. Most metals' empty p shells aren't projected on, so their neighbours' counts and shares take in part of that weight.", "These states are calculated without spin–orbit coupling, which would split Sn 5p.", "The remaining notes are on the crystal's structure and ground state.", "r²SCAN can give a metal moments that are too large, or that the real one lacks, and can choose the wrong order."], "caution": "The crystal's structure or ground state is in some doubt; see the notes after the results.", "values": {"filled_shells": {"Ti 3d": {"electrons_per_atom": 3.0, "centre_eV": -1.4, "lower_mark_eV": -4.4, "upper_mark_eV": -0.2}, "Ag 4d": {"electrons_per_atom": 9.7, "centre_eV": -5.41, "lower_mark_eV": -6.2, "upper_mark_eV": -4.1}, "Sn 5s": {"electrons_per_atom": 1.4, "centre_eV": -7.98, "lower_mark_eV": -9.3, "upper_mark_eV": -4.7}, "Sn 5p": {"electrons_per_atom": 3.2, "centre_eV": -2.9, "lower_mark_eV": -5.5, "upper_mark_eV": -1.2}}, "states_at_the_fermi_level_per_eV_per_atom": 0.62, "mean_states_per_eV_per_atom_in_ranges_from_the_fermi_level": {"−1.5 to 0 eV": 0.86, "−0.3 to 0 eV": 0.79, "0 to 0.3 eV": 0.59, "0 to 1.5 eV": 1.05}, "shares_at_the_fermi_level_percent": {"Ti 3d": 86, "Sn 5p": 4, "Ag 4d": 1, "the rest": 8}, "states_at_the_fermi_level_per_eV_per_atom_of_its_element": {"Ti 3d": 0.96, "Ag 4d": 0.052, "Sn 5s": 0.006, "Sn 5p": 0.077}}, "structure": {"cell": {"a": 8.264, "c": 5.633}, "sites": [["Ti", "4d", "1/3", "2/3", 0], ["Ti", "6g", 0.289, 0, 0.25], ["Ag", "2b", 0, 0, 0], ["Sn", "6g", 0.6256, 0, 0.25]], "relaxed_in": "r²SCAN", "starting_structure": "a calculated one from the Materials Project"}, "ground_state": {"method": "r²SCAN", "program": "our DFT code", "energy_above_hull_meV_per_atom": 19, "magnetic_order": "ferromagnetic", "kind_of_order_is_decided_in_this_method": false}, "notes_on_the_results": {"notes": ["Within 1.5 eV of the Fermi level the density of states, per eV and atom and averaged over about 0.1 eV, is highest (1.52) at +1.45 eV. Within 1.5 eV of the Fermi level it is lowest (0.57) at +0.15 eV.", "The remaining notes are on the crystal's structure and ground state.", "The magnetic order is undecided, since the lowest states are too close to rank with confidence."]}, "run_times": {"this_property": ["Our DFT code, r²SCAN single point with density of states (18 atoms, 175 k-points, 972-point k-mesh for the density of states, spin-polarised): 88 s on 16 vCPUs (AMD EPYC)."]}}